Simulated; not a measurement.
{"material": "α-FeSi₂ on diamond(110)", "family": "contacts to diamond", "design": {"semiconductor": "diamond", "face": "(110)", "contact": "alpha-FeSi2", "termination": null}, "name": "α-FeSi₂ on diamond(110)", "semiconductor": "diamond", "semiconductor_face": "(110)", "contact": "alpha-FeSi2", "contact_structure": "tetragonal", "contact_space_group": "P4/mmm", "spin": "none, so any magnetic order is left out", "terminating_element": null, "segregated_element": null, "method": "Periodic cells of alternating semiconductor and contact, each with two interfaces and its own orientation of the contact, which takes the strain. The learned potential PET-MAD chose each cell's endings and arrangement. Our DFT code then relaxed all but the semiconductor's middle in r²SCAN (PAW, 480 eV). A barrier joins r²SCAN's Fermi level to the bulk's HSE06 band edges through the electrostatic potential in that middle, with spin–orbit coupling in the valence edge. It and the interface energy are means of the cell's two interfaces. The interface energy is against the bulk semiconductor and the strained contact, whose strain energy is the learned potential's, at the chemical potentials given, which are in the middle of any range that is left free, and against the pure element for any added atoms. That with no reservoir has each cell at the potentials that favour it least, of those that the two crystals allow. A relaxation has settled once its forces are under 0.12 eV/Å and the next step promises under 0.03 eV, or once they are under 0.35 eV/Å and two steps have gained under 0.03 eV.", "check_against_measurements": {"summary": "This method failed its comparison with measurements on such contacts. Against published hole barriers of 38 contacts on bare or terminated diamond, it was 0.62 eV off (root mean square), and 0.31 eV too high on average. The difference between two contacts or terminations was 0.66 eV off, which ties with the 0.67 eV of predicting none. Compounds and interface energies are unchecked. That comparison came before terminated faces were made to keep their order, and a rerun of most of those cases was no better. The calculated gap is 5.30 eV, against a measured 5.47 (as quoted by Baumann and Nemanich, Journal of Applied Physics 83, 2072, 1998). So these values are this method's, and aren't known to be a real contact's.", "properties": {}}, "notes": ["every interface is clean and at 0 K; the search lets the outer 3 to 4 Å of each crystal mix, which for a reactive metal can take up most or all of the contact, as that may be only 11 Å thick", "the search is short and can miss the lowest arrangement, and the barriers have no image lowering or band bending", "the k-mesh is shifted to leave out the zone's centre, so states at a band's very edge aren't sampled; a negative barrier means that the Fermi level lies in the band, and its size is rough", "VASP supplied the band edges' small steps from the k-mesh to the true extrema, and the spin–orbit shift"], "electron_barrier_eV": 4.37, "hole_barrier_eV": 0.92, "hse06_band_gap_eV": 5.3, "interface_energy_J_per_m2": 4.6, "interface_energy_with_no_reservoir_J_per_m2": 4.85, "values_are": "means over the cells", "cells_without_a_result": 0, "barrier_standard_error_eV": 0.11, "barrier_standard_error_is": "from these cells' scatter", "chemical_potentials_against_the_elements_eV": {"C": 0.0, "Fe": -0.32, "Si": -0.16}, "cells": [{"contact_face": "(001)", "contact_strains_percent": [4.9, -1.1], "area_angstrom2": 44.8, "formula": "C120Fe24Si36", "electron_barrier_eV": 4.18, "hole_barrier_eV": 1.11, "interface_energy_J_per_m2": 4.89, "k_mesh": [4, 4, 1], "largest_force_eV_per_angstrom": 0.316, "relaxation_settled": true, "thickest_mixed_layer_angstrom": 0.0, "contact_atoms": 60, "contact_atoms_over_3.6_angstrom_from_the_semiconductors": 36, "structure_from_the_learned_potential": {"lattice_angstrom": [[-5.035, 3.561, 0.0], [-2.518, -7.121, 0.0], [-1.249, -2.966, 32.117]], "species": ["Si", "Si", "Si", "Si", "Si", "Si", "Fe", "Fe", "Fe", "Fe", "Fe", "Fe", "C", "C", "C", "C", "C", "C", "C", "C", "C", "C", "C", "C", "C", "C", "C", "C", "C", "C", "C", "C", "C", "C", "C", "C", "C", "C", "C", "C", "C", "C", "C", "C", "C", "C", "C", "C", "C", "C", "C", "C", "C", "C", "C", "C", "C", "C", "C", "C", "C", "C", "C", "C", "C", "C", "C", "C", "C", "C", "C", "C", "C", "C", "C", "C", "C", "C", "C", "C", "C", "C", "C", "C", "C", "C", "C", "C", "C", "C", "C", "C", "C", "C", "C", "C", "C", "C", "C", "C", "C", "C", "C", "C", "C", "C", "C", "C", "C", "C", "C", "C", "C", "C", "C", "C", "C", "C", "C", "C", "C", "C", "C", "C", "C", "C", "C", "C", "C", "C", "C", "C", "Fe", "Fe", "Fe", "Fe", "Fe", "Fe", "Si", "Si", "Si", "Si", "Si", "Si", "Si", "Si", "Si", "Si", "Si", "Si", "Fe", "Fe", "Fe", "Fe", "Fe", "Fe", "Si", "Si", "Si", "Si", "Si", "Si", "Si", "Si", "Si", "Si", "Si", "Si", "Fe", "Fe", "Fe", "Fe", "Fe", "Fe", "Si", "Si", "Si", "Si", "Si", "Si"], "cartesian_positions_angstrom": [[-4.438, -2.643, -9.837], [-6.911, -3.789, -9.838], [-3.149, -4.981, -9.838], [-3.14, 0.851, -9.839], [-5.726, -0.121, -9.828], [-1.898, -1.394, -9.805], [-6.302, -1.953, -8.744], [-5.024, -4.491, -8.678], [-3.88, -0.852, -8.557], [-4.995, 1.605, -8.533], [-2.645, -3.148, -8.466], [-1.144, 0.344, -8.425], [-3.795, -5.315, -6.931], [-2.516, -4.462, -6.919], [-3.82, 1.888, -6.903], [-2.507, -0.897, -6.897], [-1.268, -1.766, -6.886], [-4.994, -0.97, -6.884], [-5.108, 2.681, -6.876], [-6.284, -1.733, -6.858], [-3.72, -1.763, -6.861], [-5.056, -4.475, -6.818], [-3.788, 0.892, -5.704], [-5.023, 0.01, -5.689], [-2.521, 0.03, -5.674], [-1.257, -2.698, -5.683], [-6.298, -2.673, -5.678], [-2.541, -7.079, -5.669], [-3.756, -2.698, -5.674], [-5.034, -3.541, -5.658], [-2.51, -3.562, -5.658], [-1.274, 0.899, -5.665], [-5.029, -0.896, -4.41], [-1.254, -1.788, -4.412], [-2.518, -0.892, -4.406], [-3.781, 1.787, -4.413], [-5.041, 2.674, -4.411], [-3.772, -1.784, -4.405], [-2.512, -4.452, -4.405], [-6.292, -1.785, -4.4], [-3.777, -5.337, -4.404], [-5.034, -4.448, -4.395], [-2.518, 0.0, -3.147], [-3.777, -2.67, -3.147], [-5.036, -3.561, -3.147], [-3.777, 0.89, -3.147], [0.0, 0.0, -3.147], [-1.259, -2.67, -3.147], [-2.518, -3.561, -3.147], [-1.259, 0.89, -3.147], [-5.036, 0.0, -3.147], [-6.294, -2.67, -3.147], [-3.777, -5.341, -1.888], [-2.518, -0.89, -1.888], [-3.777, -1.78, -1.888], [-5.036, -4.451, -1.888], [-6.294, -1.78, -1.888], [-5.036, 2.67, -1.888], [-1.259, -1.78, -1.888], [-2.518, -4.451, -1.888], [-3.777, 1.78, -1.888], [-5.036, -0.89, -1.888], [-2.518, -3.561, -0.629], [-1.259, 0.89, -0.629], [-2.518, 0.0, -0.629], [-3.777, -2.67, -0.629], [-5.036, 0.0, -0.629], [-6.294, -2.67, -0.629], [0.0, 0.0, -0.629], [-1.259, -2.67, -0.629], [-5.036, -3.561, -0.629], [-3.777, 0.89, -0.629], [-1.259, -1.78, 0.629], [-2.518, -4.451, 0.629], [-3.777, -5.341, 0.629], [-2.518, -0.89, 0.629], [-3.777, 1.78, 0.629], [-5.036, -0.89, 0.629], [-6.294, -1.78, 0.629], [-5.036, 2.67, 0.629], [-3.777, -1.78, 0.629], [-5.036, -4.451, 0.629], [0.0, 0.0, 1.888], [-1.259, -2.67, 1.888], [-2.518, -3.561, 1.888], [-1.259, 0.89, 1.888], [-5.036, -3.561, 1.888], [-3.777, 0.89, 1.888], [-5.036, 0.0, 1.888], [-6.294, -2.67, 1.888], [-2.518, 0.0, 1.888], [-3.777, -2.67, 1.888], [-6.294, -1.78, 3.147], [-5.036, 2.67, 3.147], [-1.259, -1.78, 3.147], [-2.518, -4.451, 3.147], [-3.777, -1.78, 3.147], [-5.036, -4.451, 3.147], [-3.777, 1.78, 3.147], [-5.036, -0.89, 3.147], [-3.777, -5.341, 3.147], [-2.518, -0.89, 3.147], [-2.513, -7.117, 4.4], [-1.256, 0.885, 4.4], [-5.032, -3.566, 4.409], [-6.286, -2.678, 4.4], [-5.03, 0.0, 4.407], [-3.772, -2.676, 4.405], [-3.772, 0.888, 4.404], [-1.256, -2.667, 4.411], [-2.51, -3.557, 4.411], [-2.518, -0.001, 4.417], [-5.047, 2.673, 5.654], [-2.5, -4.487, 5.67], [-6.289, -1.791, 5.655], [-3.803, 1.81, 5.666], [-5.041, -4.469, 5.672], [-3.775, -5.332, 5.664], [-5.038, -0.923, 5.673], [-1.258, -1.752, 5.68], [-3.764, -1.779, 5.694], [-2.526, -0.897, 5.703], [-1.276, 0.847, 6.821], [-2.458, -3.559, 6.862], [-5.027, -3.531, 6.851], [-3.845, 0.885, 6.869], [-3.735, -2.775, 6.882], [-5.045, 0.004, 6.885], [-1.249, -2.691, 6.888], [-2.56, 0.094, 6.9], [-6.286, -2.69, 6.918], [-2.527, -7.105, 6.922], [-4.918, 2.132, 8.426], [-6.414, -1.356, 8.46], [-3.725, -0.168, 8.532], [-2.612, -2.621, 8.547], [-1.247, 0.878, 8.688], [-5.042, -3.717, 8.736], [-5.67, 0.398, 9.801], [-4.458, -1.89, 9.826], [-1.874, -0.911, 9.831], [-6.923, -3.184, 9.83], [-3.131, 1.57, 9.833], [-3.172, -4.399, 9.834], [-1.893, -0.826, 12.167], [-5.665, 0.377, 12.154], [-4.409, -1.981, 12.163], [-3.138, -4.365, 12.162], [-6.926, -3.187, 12.162], [-3.16, 1.549, 12.162], [-2.518, -2.591, 13.547], [-6.293, -1.402, 13.547], [-5.038, -3.777, 13.526], [-3.778, -6.154, 13.53], [-5.039, 2.154, 13.547], [-3.78, -0.216, 13.551], [-1.89, -0.805, 14.897], [-5.667, 0.379, 14.9], [-4.409, -2.0, 14.895], [-3.153, -4.373, 14.89], [-6.926, -3.184, 14.892], [-3.148, 1.57, 14.894], [-1.89, -0.819, 17.224], [-5.666, 0.371, 17.224], [-4.41, -2.007, 17.219], [-3.153, -4.383, 17.215], [-6.927, -3.199, 17.219], [-3.15, 1.552, 17.223], [-2.522, -2.602, 18.568], [-6.3, -1.413, 18.566], [-5.037, -3.788, 18.576], [-3.777, -6.158, 18.572], [-5.038, 2.149, 18.592], [-3.778, -0.228, 18.585], [-1.892, -0.819, 19.95], [-5.678, 0.356, 19.95], [-4.412, -2.016, 19.945], [-3.149, -4.374, 19.961], [-6.928, -3.174, 19.954], [-3.141, 1.56, 19.954]]}, "structure_relaxed_in_r2scan": {"lattice_angstrom": [[-5.035, 3.561, 0.0], [-2.518, -7.121, 0.0], [-1.291, -2.99, 32.194]], "species": ["Si", "Si", "Si", "Si", "Si", "Si", "Fe", "Fe", "Fe", "Fe", "Fe", "Fe", "C", "C", "C", "C", "C", "C", "C", "C", "C", "C", "C", "C", "C", "C", "C", "C", "C", "C", "C", "C", "C", "C", "C", "C", "C", "C", "C", "C", "C", "C", "C", "C", "C", "C", "C", "C", "C", "C", "C", "C", "C", "C", "C", "C", "C", "C", "C", "C", "C", "C", "C", "C", "C", "C", "C", "C", "C", "C", "C", "C", "C", "C", "C", "C", "C", "C", "C", "C", "C", "C", "C", "C", "C", "C", "C", "C", "C", "C", "C", "C", "C", "C", "C", "C", "C", "C", "C", "C", "C", "C", "C", "C", "C", "C", "C", "C", "C", "C", "C", "C", "C", "C", "C", "C", "C", "C", "C", "C", "C", "C", "C", "C", "C", "C", "C", "C", "C", "C", "C", "C", "Fe", "Fe", "Fe", "Fe", "Fe", "Fe", "Si", "Si", "Si", "Si", "Si", "Si", "Si", "Si", "Si", "Si", "Si", "Si", "Fe", "Fe", "Fe", "Fe", "Fe", "Fe", "Si", "Si", "Si", "Si", "Si", "Si", "Si", "Si", "Si", "Si", "Si", "Si", "Fe", "Fe", "Fe", "Fe", "Fe", "Fe", "Si", "Si", "Si", "Si", "Si", "Si"], "cartesian_positions_angstrom": [[-4.412, -2.606, -9.837], [-6.833, -3.746, -9.828], [-3.087, -4.935, -9.849], [-3.109, 0.871, -9.821], [-5.665, -0.058, -9.813], [-1.862, -1.365, -9.799], [-6.272, -1.901, -8.722], [-4.946, -4.454, -8.698], [-3.861, -0.847, -8.548], [-4.906, 1.651, -8.525], [-2.63, -3.101, -8.457], [-1.078, 0.372, -8.465], [-3.774, -5.311, -6.957], [-2.497, -4.47, -6.929], [-3.81, 1.868, -6.866], [-2.509, -0.91, -6.877], [-1.276, -1.772, -6.876], [-4.986, -0.983, -6.878], [-5.099, 2.66, -6.877], [-6.272, -1.743, -6.833], [-3.71, -1.782, -6.863], [-5.058, -4.482, -6.827], [-3.778, 0.886, -5.689], [-5.02, 0.006, -5.694], [-2.508, 0.03, -5.681], [-1.254, -2.702, -5.678], [-6.287, -2.679, -5.664], [-2.531, -7.082, -5.668], [-3.756, -2.708, -5.663], [-5.027, -3.554, -5.663], [-2.504, -3.573, -5.659], [-1.265, 0.906, -5.671], [-5.025, -0.894, -4.416], [-1.255, -1.785, -4.41], [-2.512, -0.886, -4.41], [-3.778, 1.783, -4.41], [-5.038, 2.67, -4.411], [-3.766, -1.78, -4.405], [-2.512, -4.456, -4.401], [-6.29, -1.779, -4.395], [-3.779, -5.336, -4.404], [-5.036, -4.452, -4.395], [-2.518, 0.0, -3.147], [-3.777, -2.67, -3.147], [-5.036, -3.561, -3.147], [-3.777, 0.89, -3.147], [0.0, 0.0, -3.147], [-1.259, -2.67, -3.147], [-2.518, -3.561, -3.147], [-1.259, 0.89, -3.147], [-5.036, 0.0, -3.147], [-6.294, -2.67, -3.147], [-3.777, -5.341, -1.888], [-2.518, -0.89, -1.888], [-3.777, -1.78, -1.888], [-5.036, -4.451, -1.888], [-6.294, -1.78, -1.888], [-5.036, 2.67, -1.888], [-1.259, -1.78, -1.888], [-2.518, -4.451, -1.888], [-3.777, 1.78, -1.888], [-5.036, -0.89, -1.888], [-2.518, -3.561, -0.629], [-1.259, 0.89, -0.629], [-2.518, 0.0, -0.629], [-3.777, -2.67, -0.629], [-5.036, 0.0, -0.629], [-6.294, -2.67, -0.629], [0.0, 0.0, -0.629], [-1.259, -2.67, -0.629], [-5.036, -3.561, -0.629], [-3.777, 0.89, -0.629], [-1.259, -1.78, 0.629], [-2.518, -4.451, 0.629], [-3.777, -5.341, 0.629], [-2.518, -0.89, 0.629], [-3.777, 1.78, 0.629], [-5.036, -0.89, 0.629], [-6.294, -1.78, 0.629], [-5.036, 2.67, 0.629], [-3.777, -1.78, 0.629], [-5.036, -4.451, 0.629], [0.0, 0.0, 1.888], [-1.259, -2.67, 1.888], [-2.518, -3.561, 1.888], [-1.259, 0.89, 1.888], [-5.036, -3.561, 1.888], [-3.777, 0.89, 1.888], [-5.036, 0.0, 1.888], [-6.294, -2.67, 1.888], [-2.518, 0.0, 1.888], [-3.777, -2.67, 1.888], [-6.294, -1.78, 3.147], [-5.036, 2.67, 3.147], [-1.259, -1.78, 3.147], [-2.518, -4.451, 3.147], [-3.777, -1.78, 3.147], [-5.036, -4.451, 3.147], [-3.777, 1.78, 3.147], [-5.036, -0.89, 3.147], [-3.777, -5.341, 3.147], [-2.518, -0.89, 3.147], [-2.523, -7.115, 4.4], [-1.264, 0.885, 4.396], [-5.029, -3.558, 4.398], [-6.29, -2.68, 4.399], [-5.033, -0.003, 4.403], [-3.767, -2.675, 4.408], [-3.784, 0.89, 4.406], [-1.255, -2.669, 4.408], [-2.511, -3.56, 4.41], [-2.528, 0.005, 4.408], [-5.05, 2.681, 5.662], [-2.501, -4.494, 5.66], [-6.284, -1.794, 5.655], [-3.799, 1.815, 5.662], [-5.038, -4.469, 5.658], [-3.774, -5.332, 5.655], [-5.034, -0.923, 5.668], [-1.26, -1.754, 5.679], [-3.766, -1.779, 5.685], [-2.527, -0.896, 5.685], [-1.285, 0.864, 6.819], [-2.452, -3.558, 6.852], [-5.021, -3.529, 6.825], [-3.842, 0.883, 6.87], [-3.734, -2.769, 6.865], [-5.049, 0.009, 6.864], [-1.246, -2.692, 6.874], [-2.555, 0.09, 6.86], [-6.286, -2.699, 6.921], [-2.532, -7.097, 6.944], [-4.868, 2.148, 8.454], [-6.422, -1.324, 8.447], [-3.661, -0.131, 8.515], [-2.616, -2.626, 8.532], [-1.19, 0.89, 8.689], [-5.031, -3.684, 8.712], [-5.654, 0.411, 9.785], [-4.423, -1.842, 9.799], [-1.864, -0.914, 9.806], [-6.884, -3.159, 9.833], [-3.074, 1.593, 9.817], [-3.169, -4.385, 9.822], [-1.889, -0.81, 12.165], [-5.657, 0.387, 12.156], [-4.399, -1.972, 12.162], [-3.144, -4.362, 12.17], [-6.912, -3.173, 12.179], [-3.136, 1.573, 12.169], [-2.516, -2.583, 13.552], [-6.286, -1.392, 13.55], [-5.026, -3.765, 13.555], [-3.775, -6.144, 13.553], [-5.031, 2.165, 13.544], [-3.768, -0.205, 13.559], [-1.886, -0.806, 14.92], [-5.66, 0.386, 14.916], [-4.398, -1.986, 14.921], [-3.142, -4.364, 14.92], [-6.918, -3.176, 14.918], [-3.142, 1.575, 14.92], [-1.888, -0.805, 17.258], [-5.663, 0.384, 17.255], [-4.404, -1.996, 17.258], [-3.144, -4.363, 17.259], [-6.919, -3.178, 17.254], [-3.145, 1.566, 17.256], [-2.516, -2.588, 18.634], [-6.29, -1.398, 18.616], [-5.038, -3.776, 18.626], [-3.772, -6.144, 18.626], [-5.031, 2.165, 18.619], [-3.779, -0.214, 18.626], [-1.88, -0.806, 20.0], [-5.659, 0.379, 20.011], [-4.412, -2.004, 20.015], [-3.143, -4.368, 20.024], [-6.923, -3.166, 20.016], [-3.149, 1.566, 20.01]]}}, {"contact_face": "(100)", "contact_strains_percent": [-0.5, -1.3], "area_angstrom2": 53.8, "formula": "C144Fe27Si40", "electron_barrier_eV": 4.26, "hole_barrier_eV": 1.04, "interface_energy_J_per_m2": 5.21, "k_mesh": [6, 4, 1], "largest_force_eV_per_angstrom": 0.341, "relaxation_settled": true, "thickest_mixed_layer_angstrom": 0.0, "contact_atoms": 67, "contact_atoms_over_3.6_angstrom_from_the_semiconductors": 40, "structure_from_the_learned_potential": {"lattice_angstrom": [[5.035, 0.0, 0.0], [0.0, 10.682, 0.0], [-1.477, -3.077, 30.567]], "species": ["Fe", "Fe", "Fe", "Fe", "Si", "Si", "Si", "Si", "Si", "Si", "Si", "Fe", "Fe", "Fe", "Si", "Fe", "Fe", "Fe", "C", "C", "C", "C", "C", "C", "C", "C", "C", "C", "C", "C", "C", "C", "C", "C", "C", "C", "C", "C", "C", "C", "C", "C", "C", "C", "C", "C", "C", "C", "C", "C", "C", "C", "C", "C", "C", "C", "C", "C", "C", "C", "C", "C", "C", "C", "C", "C", "C", "C", "C", "C", "C", "C", "C", "C", "C", "C", "C", "C", "C", "C", "C", "C", "C", "C", "C", "C", "C", "C", "C", "C", "C", "C", "C", "C", "C", "C", "C", "C", "C", "C", "C", "C", "C", "C", "C", "C", "C", "C", "C", "C", "C", "C", "C", "C", "C", "C", "C", "C", "C", "C", "C", "C", "C", "C", "C", "C", "C", "C", "C", "C", "C", "C", "C", "C", "C", "C", "C", "C", "C", "C", "C", "C", "C", "C", "C", "C", "C", "C", "C", "C", "C", "C", "C", "C", "C", "C", "C", "C", "C", "C", "C", "C", "Fe", "Fe", "Fe", "Fe", "Fe", "Si", "Si", "Si", "Si", "Si", "Si", "Si", "Si", "Fe", "Fe", "Fe", "Fe", "Si", "Si", "Si", "Si", "Si", "Si", "Si", "Si", "Fe", "Fe", "Fe", "Fe", "Si", "Si", "Si", "Si", "Si", "Si", "Si", "Si", "Fe", "Fe", "Fe", "Fe", "Si", "Si", "Si", "Si", "Si", "Si", "Si", "Si"], "cartesian_positions_angstrom": [[5.014, 6.907, -11.431], [4.945, 9.584, -11.371], [4.948, 1.609, -11.258], [5.024, 4.262, -11.272], [1.311, 8.292, -10.125], [3.727, 8.24, -10.06], [1.312, 5.607, -9.915], [3.717, 5.614, -9.894], [1.325, 2.919, -9.788], [3.817, 0.226, -9.777], [3.713, 2.94, -9.745], [0.015, 6.938, -8.762], [0.083, 9.412, -8.631], [0.078, 1.574, -8.52], [1.874, 0.136, -8.52], [0.011, 4.315, -8.45], [2.494, 7.543, -8.348], [2.52, 4.407, -8.272], [5.033, 6.146, -6.973], [2.539, 2.735, -6.954], [3.738, 8.964, -6.949], [2.516, 6.153, -6.939], [3.814, 1.902, -6.926], [2.476, 9.827, -6.93], [1.272, 1.878, -6.907], [1.255, 8.926, -6.892], [0.015, 2.722, -6.882], [1.254, 5.277, -6.877], [3.782, 5.278, -6.883], [5.022, 9.718, -6.813], [3.762, 7.974, -5.719], [3.777, 0.912, -5.71], [5.034, 7.099, -5.709], [1.253, 7.968, -5.698], [5.035, 0.038, -5.682], [1.264, 0.915, -5.685], [2.509, 7.092, -5.68], [2.512, 0.043, -5.675], [2.529, 3.561, -5.632], [3.78, 4.432, -5.628], [0.012, 3.591, -5.628], [1.272, 4.43, -5.622], [2.514, 9.798, -4.422], [3.774, 8.898, -4.425], [1.254, 8.896, -4.419], [5.032, 9.798, -4.406], [-0.003, 6.227, -4.411], [3.774, 1.778, -4.406], [2.518, 6.23, -4.397], [-0.0, 2.664, -4.395], [1.262, 1.781, -4.401], [3.771, 5.342, -4.388], [2.519, 2.664, -4.391], [1.264, 5.342, -4.389], [0.0, 7.121, -3.147], [3.777, 4.451, -3.147], [0.0, 0.0, -3.147], [3.777, 8.011, -3.147], [0.0, 3.561, -3.147], [3.777, 0.89, -3.147], [2.518, 7.121, -3.147], [1.259, 4.451, -3.147], [2.518, 0.0, -3.147], [1.259, 8.011, -3.147], [2.518, 3.561, -3.147], [1.259, 0.89, -3.147], [1.259, 8.902, -1.888], [0.0, 6.231, -1.888], [1.259, 1.78, -1.888], [0.0, 9.792, -1.888], [1.259, 5.341, -1.888], [0.0, 2.67, -1.888], [3.777, 8.902, -1.888], [2.518, 6.231, -1.888], [3.777, 1.78, -1.888], [2.518, 9.792, -1.888], [3.777, 5.341, -1.888], [2.518, 2.67, -1.888], [2.518, 0.0, -0.629], [1.259, 8.011, -0.629], [2.518, 3.561, -0.629], [1.259, 0.89, -0.629], [2.518, 7.121, -0.629], [1.259, 4.451, -0.629], [0.0, 0.0, -0.629], [3.777, 8.011, -0.629], [0.0, 3.561, -0.629], [3.777, 0.89, -0.629], [0.0, 7.121, -0.629], [3.777, 4.451, -0.629], [3.777, 1.78, 0.629], [2.518, 9.792, 0.629], [3.777, 5.341, 0.629], [2.518, 2.67, 0.629], [3.777, 8.902, 0.629], [2.518, 6.231, 0.629], [1.259, 1.78, 0.629], [0.0, 9.792, 0.629], [1.259, 5.341, 0.629], [0.0, 2.67, 0.629], [1.259, 8.902, 0.629], [0.0, 6.231, 0.629], [0.0, 3.561, 1.888], [3.777, 0.89, 1.888], [0.0, 7.121, 1.888], [3.777, 4.451, 1.888], [0.0, 0.0, 1.888], [3.777, 8.011, 1.888], [2.518, 3.561, 1.888], [1.259, 0.89, 1.888], [2.518, 7.121, 1.888], [1.259, 4.451, 1.888], [2.518, 0.0, 1.888], [1.259, 8.011, 1.888], [1.259, 5.341, 3.147], [0.0, 2.67, 3.147], [1.259, 8.902, 3.147], [0.0, 6.231, 3.147], [1.259, 1.78, 3.147], [0.0, 9.792, 3.147], [3.777, 5.341, 3.147], [2.518, 2.67, 3.147], [3.777, 8.902, 3.147], [2.518, 6.231, 3.147], [3.777, 1.78, 3.147], [2.518, 9.792, 3.147], [1.254, 8.001, 4.392], [5.037, 7.116, 4.384], [2.51, 7.125, 4.387], [3.786, 8.001, 4.392], [3.777, 4.458, 4.398], [0.008, 0.004, 4.404], [2.524, 0.0, 4.406], [3.786, 0.895, 4.413], [1.269, 0.893, 4.417], [0.006, 3.554, 4.427], [2.521, 3.556, 4.408], [1.255, 4.458, 4.42], [1.259, 8.89, 5.643], [3.788, 8.903, 5.642], [2.54, 9.74, 5.644], [0.026, 9.772, 5.649], [3.761, 5.413, 5.643], [2.486, 6.258, 5.653], [5.019, 6.256, 5.669], [1.238, 5.376, 5.668], [2.535, 2.643, 5.705], [3.804, 1.765, 5.717], [1.286, 1.789, 5.736], [0.01, 2.652, 5.744], [3.764, 4.456, 6.777], [2.535, 3.652, 6.839], [2.482, 7.184, 6.871], [3.732, 8.002, 6.903], [3.834, 0.776, 6.901], [4.976, 7.183, 6.905], [2.57, 10.624, 6.892], [1.35, 0.786, 6.916], [4.985, 3.675, 6.918], [0.079, 10.667, 6.911], [1.254, 4.467, 6.932], [1.209, 8.023, 6.95], [1.074, 9.598, 8.305], [3.594, 6.584, 8.44], [3.464, 9.192, 8.555], [3.559, 3.758, 8.537], [2.964, 1.101, 8.579], [1.763, 5.233, 8.605], [4.674, 10.585, 9.766], [4.922, 7.936, 9.752], [4.779, 2.424, 9.754], [2.22, 7.792, 9.782], [4.817, 5.182, 9.8], [2.054, 2.702, 9.851], [2.085, 10.431, 10.104], [3.615, 6.553, 11.208], [3.57, 3.817, 11.23], [3.479, 1.172, 11.265], [3.541, 9.186, 11.279], [4.913, 7.849, 12.536], [4.877, 10.528, 12.545], [4.874, 2.519, 12.528], [4.919, 5.18, 12.505], [2.188, 7.823, 12.524], [2.149, 10.518, 12.613], [2.152, 2.551, 12.533], [2.202, 5.201, 12.417], [3.529, 9.186, 13.923], [3.52, 1.176, 13.919], [3.531, 3.851, 13.897], [3.543, 6.519, 13.894], [4.892, 7.859, 15.261], [4.885, 10.519, 15.261], [4.886, 2.51, 15.232], [4.892, 5.189, 15.22], [2.174, 7.855, 15.245], [2.169, 10.52, 15.28], [2.171, 2.516, 15.238], [2.177, 5.192, 15.204], [3.529, 9.192, 16.6], [3.534, 1.165, 16.597], [3.536, 3.841, 16.542], [3.533, 6.532, 16.559], [4.869, 7.88, 18.055], [4.889, 10.501, 18.015], [4.901, 2.488, 17.928], [4.89, 5.207, 17.889], [2.143, 7.884, 17.969], [2.17, 10.524, 18.009], [2.17, 2.489, 17.938], [2.163, 5.188, 17.886]]}, "structure_relaxed_in_r2scan": {"lattice_angstrom": [[5.035, 0.0, 0.0], [0.0, 10.682, 0.0], [-1.487, -3.084, 30.594]], "species": ["Fe", "Fe", "Fe", "Fe", "Si", "Si", "Si", "Si", "Si", "Si", "Si", "Fe", "Fe", "Fe", "Si", "Fe", "Fe", "Fe", "C", "C", "C", "C", "C", "C", "C", "C", "C", "C", "C", "C", "C", "C", "C", "C", "C", "C", "C", "C", "C", "C", "C", "C", "C", "C", "C", "C", "C", "C", "C", "C", "C", "C", "C", "C", "C", "C", "C", "C", "C", "C", "C", "C", "C", "C", "C", "C", "C", "C", "C", "C", "C", "C", "C", "C", "C", "C", "C", "C", "C", "C", "C", "C", "C", "C", "C", "C", "C", "C", "C", "C", "C", "C", "C", "C", "C", "C", "C", "C", "C", "C", "C", "C", "C", "C", "C", "C", "C", "C", "C", "C", "C", "C", "C", "C", "C", "C", "C", "C", "C", "C", "C", "C", "C", "C", "C", "C", "C", "C", "C", "C", "C", "C", "C", "C", "C", "C", "C", "C", "C", "C", "C", "C", "C", "C", "C", "C", "C", "C", "C", "C", "C", "C", "C", "C", "C", "C", "C", "C", "C", "C", "C", "C", "Fe", "Fe", "Fe", "Fe", "Fe", "Si", "Si", "Si", "Si", "Si", "Si", "Si", "Si", "Fe", "Fe", "Fe", "Fe", "Si", "Si", "Si", "Si", "Si", "Si", "Si", "Si", "Fe", "Fe", "Fe", "Fe", "Si", "Si", "Si", "Si", "Si", "Si", "Si", "Si", "Fe", "Fe", "Fe", "Fe", "Si", "Si", "Si", "Si", "Si", "Si", "Si", "Si"], "cartesian_positions_angstrom": [[5.052, 7.009, -11.368], [4.958, 9.668, -11.348], [4.935, 1.71, -11.257], [5.044, 4.365, -11.258], [1.373, 8.443, -10.077], [3.735, 8.334, -10.038], [1.273, 5.687, -9.858], [3.811, 5.695, -9.838], [1.306, 2.969, -9.744], [3.807, 0.278, -9.772], [3.776, 3.002, -9.705], [0.059, 7.172, -8.619], [0.066, 9.454, -8.625], [0.08, 1.576, -8.53], [1.873, 0.184, -8.5], [0.036, 4.416, -8.408], [2.532, 7.069, -8.68], [2.538, 4.388, -8.312], [5.037, 6.108, -6.95], [2.544, 2.727, -6.936], [3.761, 9.003, -6.915], [2.521, 6.117, -6.961], [3.825, 1.885, -6.896], [2.466, 9.813, -6.938], [1.272, 1.861, -6.886], [1.208, 8.951, -6.864], [0.027, 2.696, -6.854], [1.256, 5.268, -6.863], [3.787, 5.272, -6.862], [5.015, 9.768, -6.77], [3.765, 7.985, -5.739], [3.777, 0.92, -5.692], [5.026, 7.1, -5.711], [1.245, 7.968, -5.717], [5.035, 0.064, -5.664], [1.27, 0.916, -5.667], [2.511, 7.098, -5.715], [2.517, 0.026, -5.672], [2.524, 3.561, -5.63], [3.782, 4.432, -5.621], [0.01, 3.589, -5.622], [1.264, 4.433, -5.619], [2.521, 9.792, -4.425], [3.777, 8.9, -4.428], [1.262, 8.897, -4.422], [5.037, 9.794, -4.409], [-0.007, 6.233, -4.411], [3.776, 1.784, -4.398], [2.517, 6.233, -4.411], [-0.0, 2.666, -4.391], [1.259, 1.787, -4.394], [3.776, 5.343, -4.392], [2.52, 2.662, -4.39], [1.258, 5.346, -4.393], [0.0, 7.121, -3.147], [3.777, 4.451, -3.147], [0.0, 0.0, -3.147], [3.777, 8.011, -3.147], [0.0, 3.561, -3.147], [3.777, 0.89, -3.147], [2.518, 7.121, -3.147], [1.259, 4.451, -3.147], [2.518, 0.0, -3.147], [1.259, 8.011, -3.147], [2.518, 3.561, -3.147], [1.259, 0.89, -3.147], [1.259, 8.902, -1.888], [0.0, 6.231, -1.888], [1.259, 1.78, -1.888], [0.0, 9.792, -1.888], [1.259, 5.341, -1.888], [0.0, 2.67, -1.888], [3.777, 8.902, -1.888], [2.518, 6.231, -1.888], [3.777, 1.78, -1.888], [2.518, 9.792, -1.888], [3.777, 5.341, -1.888], [2.518, 2.67, -1.888], [2.518, 0.0, -0.629], [1.259, 8.011, -0.629], [2.518, 3.561, -0.629], [1.259, 0.89, -0.629], [2.518, 7.121, -0.629], [1.259, 4.451, -0.629], [0.0, 0.0, -0.629], [3.777, 8.011, -0.629], [0.0, 3.561, -0.629], [3.777, 0.89, -0.629], [0.0, 7.121, -0.629], [3.777, 4.451, -0.629], [3.777, 1.78, 0.629], [2.518, 9.792, 0.629], [3.777, 5.341, 0.629], [2.518, 2.67, 0.629], [3.777, 8.902, 0.629], [2.518, 6.231, 0.629], [1.259, 1.78, 0.629], [0.0, 9.792, 0.629], [1.259, 5.341, 0.629], [0.0, 2.67, 0.629], [1.259, 8.902, 0.629], [0.0, 6.231, 0.629], [0.0, 3.561, 1.888], [3.777, 0.89, 1.888], [0.0, 7.121, 1.888], [3.777, 4.451, 1.888], [0.0, 0.0, 1.888], [3.777, 8.011, 1.888], [2.518, 3.561, 1.888], [1.259, 0.89, 1.888], [2.518, 7.121, 1.888], [1.259, 4.451, 1.888], [2.518, 0.0, 1.888], [1.259, 8.011, 1.888], [1.259, 5.341, 3.147], [0.0, 2.67, 3.147], [1.259, 8.902, 3.147], [0.0, 6.231, 3.147], [1.259, 1.78, 3.147], [0.0, 9.792, 3.147], [3.777, 5.341, 3.147], [2.518, 2.67, 3.147], [3.777, 8.902, 3.147], [2.518, 6.231, 3.147], [3.777, 1.78, 3.147], [2.518, 9.792, 3.147], [1.256, 8.008, 4.39], [5.038, 7.126, 4.39], [2.506, 7.126, 4.389], [3.777, 7.998, 4.397], [3.773, 4.457, 4.405], [0.004, 0.002, 4.398], [2.518, -0.0, 4.403], [3.784, 0.89, 4.414], [1.263, 0.887, 4.417], [0.005, 3.565, 4.424], [2.519, 3.555, 4.413], [1.26, 4.456, 4.424], [1.244, 8.884, 5.641], [3.776, 8.906, 5.632], [2.515, 9.735, 5.638], [0.008, 9.763, 5.641], [3.76, 5.408, 5.66], [2.495, 6.258, 5.659], [5.02, 6.254, 5.675], [1.246, 5.371, 5.676], [2.533, 2.653, 5.709], [3.796, 1.775, 5.698], [1.277, 1.799, 5.731], [0.006, 2.665, 5.74], [3.769, 4.441, 6.767], [2.545, 3.634, 6.845], [2.472, 7.195, 6.859], [3.733, 8.019, 6.945], [3.816, 0.791, 6.878], [4.988, 7.204, 6.87], [2.56, 10.63, 6.872], [1.32, 0.742, 6.827], [4.994, 3.67, 6.904], [0.066, 10.65, 6.885], [1.255, 4.452, 6.926], [1.205, 8.033, 6.95], [1.03, 9.53, 8.361], [3.558, 6.697, 8.446], [3.499, 9.274, 8.539], [3.554, 3.82, 8.576], [3.23, 1.224, 8.637], [1.782, 5.273, 8.619], [4.723, 10.661, 9.812], [4.887, 7.992, 9.816], [4.822, 2.498, 9.79], [2.232, 7.888, 9.802], [4.79, 5.271, 9.753], [2.096, 2.703, 9.873], [2.138, 10.592, 10.008], [3.621, 6.644, 11.248], [3.586, 3.914, 11.254], [3.499, 1.265, 11.322], [3.533, 9.288, 11.295], [4.917, 7.947, 12.562], [4.884, 10.613, 12.582], [4.888, 2.618, 12.554], [4.924, 5.264, 12.531], [2.185, 7.92, 12.544], [2.152, 10.605, 12.618], [2.167, 2.637, 12.57], [2.216, 5.279, 12.463], [3.529, 9.277, 13.966], [3.526, 1.262, 13.969], [3.535, 3.942, 13.934], [3.545, 6.615, 13.929], [4.895, 7.948, 15.296], [4.891, 10.612, 15.3], [4.898, 2.599, 15.264], [4.901, 5.276, 15.248], [2.174, 7.941, 15.283], [2.17, 10.611, 15.312], [2.174, 2.603, 15.274], [2.18, 5.278, 15.236], [3.53, 9.282, 16.65], [3.539, 1.266, 16.647], [3.541, 3.932, 16.595], [3.537, 6.61, 16.607], [4.863, 7.962, 18.074], [4.89, 10.59, 18.051], [4.922, 2.581, 17.974], [4.904, 5.29, 17.939], [2.146, 7.961, 18.002], [2.162, 10.62, 18.041], [2.179, 2.586, 17.994], [2.17, 5.269, 17.933]]}}, {"contact_face": "(100)", "contact_strains_percent": [3.0, -4.7], "area_angstrom2": 53.8, "formula": "C156Fe27Si41", "electron_barrier_eV": 4.4, "hole_barrier_eV": 0.9, "interface_energy_J_per_m2": 4.9, "rough_electron_barriers_at_the_semiconductors_upper_and_lower_faces_from_the_field_in_its_middle_eV": [4.26, 4.54], "k_mesh": [4, 4, 1], "largest_force_eV_per_angstrom": 0.335, "relaxation_settled": true, "thickest_mixed_layer_angstrom": 0.0, "contact_atoms": 68, "contact_atoms_over_3.6_angstrom_from_the_semiconductors": 40, "structure_from_the_learned_potential": {"lattice_angstrom": [[0.0, 7.121, 0.0], [-7.553, 0.0, 0.0], [-1.252, 0.027, 31.967]], "species": ["Fe", "Fe", "Fe", "Fe", "Si", "Si", "Si", "Si", "Si", "Si", "Si", "Fe", "Fe", "Fe", "Fe", "Si", "Fe", "Si", "C", "C", "C", "C", "C", "C", "C", "C", "C", "C", "C", "C", "C", "C", "C", "C", "C", "C", "C", "C", "C", "C", "C", "C", "C", "C", "C", "C", "C", "C", "C", "C", "C", "C", "C", "C", "C", "C", "C", "C", "C", "C", "C", "C", "C", "C", "C", "C", "C", "C", "C", "C", "C", "C", "C", "C", "C", "C", "C", "C", "C", "C", "C", "C", "C", "C", "C", "C", "C", "C", "C", "C", "C", "C", "C", "C", "C", "C", "C", "C", "C", "C", "C", "C", "C", "C", "C", "C", "C", "C", "C", "C", "C", "C", "C", "C", "C", "C", "C", "C", "C", "C", "C", "C", "C", "C", "C", "C", "C", "C", "C", "C", "C", "C", "C", "C", "C", "C", "C", "C", "C", "C", "C", "C", "C", "C", "C", "C", "C", "C", "C", "C", "C", "C", "C", "C", "C", "C", "C", "C", "C", "C", "C", "C", "C", "C", "C", "C", "C", "C", "C", "C", "C", "C", "C", "C", "Fe", "Fe", "Fe", "Fe", "Fe", "Fe", "Si", "Si", "Si", "Si", "Si", "Si", "Si", "Si", "Fe", "Fe", "Fe", "Fe", "Si", "Si", "Si", "Si", "Si", "Si", "Si", "Si", "Fe", "Fe", "Fe", "Fe", "Si", "Si", "Si", "Si", "Si", "Si", "Si", "Si", "Fe", "Fe", "Fe", "Fe", "Si", "Si", "Si", "Si", "Si", "Si", "Si", "Si"], "cartesian_positions_angstrom": [[-4.585, 0.601, -11.473], [-2.698, 2.444, -11.452], [-0.736, 4.158, -11.397], [-6.366, 5.849, -11.397], [-4.539, 2.392, -10.12], [-0.89, 2.204, -10.121], [-6.373, 0.58, -10.087], [-6.354, 3.927, -10.037], [-4.251, 5.991, -10.037], [-2.532, 4.303, -9.956], [-0.582, 5.921, -9.736], [-2.744, 2.416, -8.707], [-6.102, 5.711, -8.682], [-0.609, 3.938, -8.608], [-4.641, 0.628, -8.587], [-2.445, 0.034, -8.542], [-0.271, 0.844, -8.42], [-4.467, 4.031, -8.175], [-2.493, 6.109, -6.967], [-0.033, 2.695, -6.958], [-1.204, 5.289, -6.962], [-6.326, 1.849, -6.957], [-3.794, 1.806, -6.926], [-5.027, 6.226, -6.92], [-5.041, 2.696, -6.914], [-7.543, 6.216, -6.911], [-3.799, 5.296, -6.895], [-1.247, 1.812, -6.853], [-2.514, 2.6, -6.835], [-6.287, 5.421, -6.821], [-6.3, 0.906, -5.71], [-2.514, 7.089, -5.694], [-3.772, 0.866, -5.694], [-5.035, 0.029, -5.691], [-6.306, 4.438, -5.664], [-1.245, 4.442, -5.683], [-7.554, 0.017, -5.676], [-2.515, 3.564, -5.668], [-0.009, 3.564, -5.663], [-1.258, 0.864, -5.669], [-5.05, 3.562, -5.628], [-3.782, 4.438, -5.637], [-2.526, 6.222, -4.414], [-3.784, 1.78, -4.416], [-7.556, 2.665, -4.405], [-6.302, 1.778, -4.416], [-1.262, 5.343, -4.414], [0.002, 6.229, -4.409], [-2.522, 2.66, -4.397], [-6.294, 5.349, -4.401], [-5.037, 6.237, -4.414], [-5.051, 2.666, -4.397], [-1.266, 1.774, -4.405], [-3.781, 5.339, -4.401], [0.0, 0.0, -3.147], [-1.259, 4.451, -3.147], [0.0, 3.561, -3.147], [-1.259, 0.89, -3.147], [-5.036, 0.0, -3.147], [-6.294, 4.451, -3.147], [-5.036, 3.561, -3.147], [-6.294, 0.89, -3.147], [-2.518, 0.0, -3.147], [-3.777, 4.451, -3.147], [-2.518, 3.561, -3.147], [-3.777, 0.89, -3.147], [-6.294, 1.78, -1.888], [0.0, 6.231, -1.888], [-6.294, 5.341, -1.888], [0.0, 2.67, -1.888], [-3.777, 1.78, -1.888], [-5.036, 6.231, -1.888], [-3.777, 5.341, -1.888], [-5.036, 2.67, -1.888], [-1.259, 1.78, -1.888], [-2.518, 6.231, -1.888], [-1.259, 5.341, -1.888], [-2.518, 2.67, -1.888], [-5.036, 3.561, -0.629], [-6.294, 0.89, -0.629], [-5.036, 0.0, -0.629], [-6.294, 4.451, -0.629], [-2.518, 3.561, -0.629], [-3.777, 0.89, -0.629], [-2.518, 0.0, -0.629], [-3.777, 4.451, -0.629], [0.0, 3.561, -0.629], [-1.259, 0.89, -0.629], [0.0, 0.0, -0.629], [-1.259, 4.451, -0.629], [-3.777, 5.341, 0.629], [-5.036, 2.67, 0.629], [-3.777, 1.78, 0.629], [-5.036, 6.231, 0.629], [-1.259, 5.341, 0.629], [-2.518, 2.67, 0.629], [-1.259, 1.78, 0.629], [-2.518, 6.231, 0.629], [-6.294, 5.341, 0.629], [-7.553, 2.67, 0.629], [-6.294, 1.78, 0.629], [-7.553, 6.231, 0.629], [-2.518, 0.0, 1.888], [-3.777, 4.451, 1.888], [-2.518, 3.561, 1.888], [-3.777, 0.89, 1.888], [0.0, 0.0, 1.888], [-1.259, 4.451, 1.888], [0.0, 3.561, 1.888], [-1.259, 0.89, 1.888], [-5.036, 0.0, 1.888], [-6.294, 4.451, 1.888], [-5.036, 3.561, 1.888], [-6.294, 0.89, 1.888], [-1.259, 1.78, 3.147], [-2.518, 6.231, 3.147], [-1.259, 5.341, 3.147], [-2.518, 2.67, 3.147], [-6.294, 1.78, 3.147], [-7.553, 6.231, 3.147], [-6.294, 5.341, 3.147], [-7.553, 2.67, 3.147], [-3.777, 1.78, 3.147], [-5.036, 6.231, 3.147], [-3.777, 5.341, 3.147], [-5.036, 2.67, 3.147], [-3.77, 0.884, 4.398], [-2.509, -0.006, 4.407], [-0.002, -0.003, 4.4], [-2.522, 3.563, 4.405], [-5.036, -0.0, 4.408], [-6.296, 0.891, 4.406], [-3.78, 4.451, 4.408], [-1.258, 0.894, 4.406], [-1.262, 4.45, 4.407], [-0.004, 3.564, 4.411], [-5.036, 3.559, 4.413], [-6.296, 4.446, 4.406], [-3.774, 1.78, 5.648], [0.002, 6.234, 5.655], [-1.251, 5.336, 5.664], [-3.778, 5.347, 5.655], [-2.52, 2.677, 5.666], [-1.263, 1.788, 5.667], [-5.041, 6.223, 5.67], [-2.51, 6.225, 5.668], [-6.296, 1.784, 5.665], [-7.557, 2.672, 5.674], [-5.034, 2.666, 5.667], [-6.299, 5.327, 5.673], [-0.015, 0.042, 6.904], [-3.765, 0.87, 6.912], [-2.515, 0.022, 6.908], [-1.271, 0.902, 6.921], [-5.04, 0.015, 6.915], [-6.287, 0.889, 6.92], [-2.517, 3.58, 6.941], [-1.253, 4.424, 6.938], [-3.78, 4.45, 6.943], [-6.299, 4.424, 6.975], [-5.034, 3.572, 6.96], [0.01, 3.534, 6.968], [-0.016, 6.191, 8.011], [-3.762, 1.842, 8.034], [-3.787, 5.423, 8.08], [-4.997, 2.586, 8.139], [-6.348, 5.416, 8.152], [-1.284, 5.375, 8.168], [-2.528, 6.262, 8.167], [-2.503, 2.662, 8.191], [-5.066, 6.242, 8.2], [-6.242, 1.724, 8.205], [-1.271, 1.748, 8.214], [-7.513, 2.581, 8.234], [-1.975, 0.557, 9.776], [-5.651, 0.507, 9.787], [-0.03, 5.789, 9.788], [-2.044, 4.156, 9.794], [-3.806, 2.386, 9.8], [-3.773, 6.017, 9.816], [-7.42, 3.6, 9.849], [-0.042, 0.612, 10.968], [-5.778, 2.434, 10.992], [-1.847, 2.388, 11.116], [-3.89, 4.239, 11.126], [-5.768, 5.794, 11.137], [-1.882, 5.916, 11.181], [-3.845, 0.641, 11.19], [-5.808, 0.653, 12.524], [-3.941, 2.435, 12.54], [-0.076, 5.954, 12.544], [-2.034, 4.15, 12.58], [-5.718, 5.84, 13.818], [-0.061, 4.057, 13.767], [-3.84, 0.5, 13.826], [-1.942, 2.268, 13.831], [-3.933, 4.305, 13.856], [-5.846, 2.516, 13.839], [-2.038, 6.071, 13.832], [-0.167, 0.71, 13.815], [-3.882, 2.381, 15.19], [-5.77, 0.605, 15.188], [-1.999, 4.168, 15.218], [-0.107, 5.949, 15.208], [-5.723, 5.832, 16.532], [-0.054, 4.054, 16.517], [-3.833, 0.489, 16.554], [-1.942, 2.274, 16.538], [-3.93, 4.278, 16.54], [-5.818, 2.498, 16.53], [-2.045, 6.063, 16.542], [-0.154, 0.72, 16.531], [-3.868, 2.376, 17.859], [-5.774, 0.6, 17.857], [-1.996, 4.173, 17.891], [-0.122, 5.951, 17.881], [-5.707, 5.836, 19.232], [-0.055, 4.044, 19.212], [-3.836, 0.512, 19.346], [-1.963, 2.272, 19.261], [-3.923, 4.3, 19.235], [-5.832, 2.514, 19.185], [-2.042, 6.074, 19.288], [-0.18, 0.706, 19.244]]}, "structure_relaxed_in_r2scan": {"lattice_angstrom": [[0.0, 7.121, 0.0], [-7.553, 0.0, 0.0], [-1.391, 0.091, 31.994]], "species": ["Fe", "Fe", "Fe", "Fe", "Si", "Si", "Si", "Si", "Si", "Si", "Si", "Fe", "Fe", "Fe", "Fe", "Si", "Fe", "Si", "C", "C", "C", "C", "C", "C", "C", "C", "C", "C", "C", "C", "C", "C", "C", "C", "C", "C", "C", "C", "C", "C", "C", "C", "C", "C", "C", "C", "C", "C", "C", "C", "C", "C", "C", "C", "C", "C", "C", "C", "C", "C", "C", "C", "C", "C", "C", "C", "C", "C", "C", "C", "C", "C", "C", "C", "C", "C", "C", "C", "C", "C", "C", "C", "C", "C", "C", "C", "C", "C", "C", "C", "C", "C", "C", "C", "C", "C", "C", "C", "C", "C", "C", "C", "C", "C", "C", "C", "C", "C", "C", "C", "C", "C", "C", "C", "C", "C", "C", "C", "C", "C", "C", "C", "C", "C", "C", "C", "C", "C", "C", "C", "C", "C", "C", "C", "C", "C", "C", "C", "C", "C", "C", "C", "C", "C", "C", "C", "C", "C", "C", "C", "C", "C", "C", "C", "C", "C", "C", "C", "C", "C", "C", "C", "C", "C", "C", "C", "C", "C", "C", "C", "C", "C", "C", "C", "Fe", "Fe", "Fe", "Fe", "Fe", "Fe", "Si", "Si", "Si", "Si", "Si", "Si", "Si", "Si", "Fe", "Fe", "Fe", "Fe", "Si", "Si", "Si", "Si", "Si", "Si", "Si", "Si", "Fe", "Fe", "Fe", "Fe", "Si", "Si", "Si", "Si", "Si", "Si", "Si", "Si", "Fe", "Fe", "Fe", "Fe", "Si", "Si", "Si", "Si", "Si", "Si", "Si", "Si"], "cartesian_positions_angstrom": [[-4.442, 0.596, -11.491], [-2.553, 2.44, -11.491], [-0.567, 4.127, -11.395], [-6.201, 5.828, -11.406], [-4.398, 2.365, -10.115], [-0.811, 2.17, -10.096], [-6.209, 0.549, -10.086], [-6.228, 3.911, -10.022], [-4.095, 5.935, -10.087], [-2.402, 4.259, -9.997], [-0.402, 5.896, -9.728], [-2.638, 2.433, -8.703], [-5.912, 5.737, -8.711], [-0.532, 3.934, -8.62], [-4.483, 0.528, -8.635], [-2.3, 0.084, -8.514], [-0.114, 0.8, -8.464], [-4.37, 4.006, -8.173], [-2.495, 6.117, -6.966], [-0.049, 2.695, -6.921], [-1.206, 5.311, -6.93], [-6.356, 1.864, -6.95], [-3.791, 1.797, -6.9], [-5.012, 6.228, -6.943], [-5.042, 2.685, -6.925], [-7.566, 6.248, -6.902], [-3.79, 5.304, -6.885], [-1.268, 1.821, -6.851], [-2.535, 2.603, -6.82], [-6.317, 5.429, -6.861], [-6.314, 0.912, -5.707], [-2.515, 7.086, -5.69], [-3.78, 0.854, -5.696], [-5.054, 0.025, -5.696], [-6.297, 4.446, -5.684], [-1.246, 4.445, -5.672], [-7.568, 0.026, -5.67], [-2.518, 3.575, -5.663], [-0.006, 3.579, -5.667], [-1.272, 0.871, -5.668], [-5.042, 3.558, -5.641], [-3.776, 4.447, -5.63], [-2.523, 6.227, -4.411], [-3.772, 1.77, -4.417], [-7.552, 2.673, -4.41], [-6.298, 1.783, -4.412], [-1.261, 5.347, -4.406], [-0.001, 6.238, -4.409], [-2.516, 2.666, -4.401], [-6.3, 5.348, -4.408], [-5.048, 6.239, -4.418], [-5.041, 2.664, -4.402], [-1.262, 1.78, -4.402], [-3.784, 5.344, -4.396], [0.0, 0.0, -3.147], [-1.259, 4.451, -3.147], [0.0, 3.561, -3.147], [-1.259, 0.89, -3.147], [-5.036, 0.0, -3.147], [-6.294, 4.451, -3.147], [-5.036, 3.561, -3.147], [-6.294, 0.89, -3.147], [-2.518, 0.0, -3.147], [-3.777, 4.451, -3.147], [-2.518, 3.561, -3.147], [-3.777, 0.89, -3.147], [-6.294, 1.78, -1.888], [0.0, 6.231, -1.888], [-6.294, 5.341, -1.888], [0.0, 2.67, -1.888], [-3.777, 1.78, -1.888], [-5.036, 6.231, -1.888], [-3.777, 5.341, -1.888], [-5.036, 2.67, -1.888], [-1.259, 1.78, -1.888], [-2.518, 6.231, -1.888], [-1.259, 5.341, -1.888], [-2.518, 2.67, -1.888], [-5.036, 3.561, -0.629], [-6.294, 0.89, -0.629], [-5.036, 0.0, -0.629], [-6.294, 4.451, -0.629], [-2.518, 3.561, -0.629], [-3.777, 0.89, -0.629], [-2.518, 0.0, -0.629], [-3.777, 4.451, -0.629], [0.0, 3.561, -0.629], [-1.259, 0.89, -0.629], [0.0, 0.0, -0.629], [-1.259, 4.451, -0.629], [-3.777, 5.341, 0.629], [-5.036, 2.67, 0.629], [-3.777, 1.78, 0.629], [-5.036, 6.231, 0.629], [-1.259, 5.341, 0.629], [-2.518, 2.67, 0.629], [-1.259, 1.78, 0.629], [-2.518, 6.231, 0.629], [-6.294, 5.341, 0.629], [-7.553, 2.67, 0.629], [-6.294, 1.78, 0.629], [-7.553, 6.231, 0.629], [-2.518, 0.0, 1.888], [-3.777, 4.451, 1.888], [-2.518, 3.561, 1.888], [-3.777, 0.89, 1.888], [0.0, 0.0, 1.888], [-1.259, 4.451, 1.888], [0.0, 3.561, 1.888], [-1.259, 0.89, 1.888], [-5.036, 0.0, 1.888], [-6.294, 4.451, 1.888], [-5.036, 3.561, 1.888], [-6.294, 0.89, 1.888], [-1.259, 1.78, 3.147], [-2.518, 6.231, 3.147], [-1.259, 5.341, 3.147], [-2.518, 2.67, 3.147], [-6.294, 1.78, 3.147], [-7.553, 6.231, 3.147], [-6.294, 5.341, 3.147], [-7.553, 2.67, 3.147], [-3.777, 1.78, 3.147], [-5.036, 6.231, 3.147], [-3.777, 5.341, 3.147], [-5.036, 2.67, 3.147], [-3.778, 0.891, 4.406], [-2.517, 0.001, 4.404], [-0.002, 0.004, 4.401], [-2.52, 3.564, 4.406], [-5.036, 0.0, 4.404], [-6.294, 0.892, 4.404], [-3.778, 4.453, 4.41], [-1.262, 0.897, 4.408], [-1.258, 4.452, 4.412], [0.001, 3.562, 4.411], [-5.038, 3.567, 4.408], [-6.298, 4.455, 4.413], [-3.776, 1.787, 5.658], [-0.0, 6.236, 5.656], [-1.251, 5.338, 5.672], [-3.778, 5.347, 5.664], [-2.52, 2.68, 5.67], [-1.262, 1.792, 5.666], [-5.038, 6.226, 5.67], [-2.513, 6.226, 5.662], [-6.289, 1.785, 5.664], [-7.553, 2.668, 5.673], [-5.034, 2.676, 5.669], [-6.3, 5.34, 5.676], [-0.01, 0.053, 6.906], [-3.769, 0.861, 6.915], [-2.515, 0.021, 6.91], [-1.268, 0.906, 6.92], [-5.039, 0.007, 6.919], [-6.288, 0.887, 6.916], [-2.516, 3.572, 6.943], [-1.253, 4.42, 6.946], [-3.781, 4.438, 6.946], [-6.308, 4.423, 6.965], [-5.043, 3.58, 6.965], [0.006, 3.524, 6.961], [-0.024, 6.198, 8.0], [-3.776, 1.828, 8.044], [-3.768, 5.416, 8.075], [-5.004, 2.585, 8.114], [-6.35, 5.407, 8.124], [-1.274, 5.388, 8.134], [-2.515, 6.255, 8.141], [-2.494, 2.654, 8.182], [-5.088, 6.242, 8.198], [-6.236, 1.736, 8.183], [-1.268, 1.756, 8.201], [-7.516, 2.574, 8.231], [-1.943, 0.571, 9.762], [-5.601, 0.488, 9.766], [0.008, 5.821, 9.801], [-2.078, 4.091, 9.841], [-3.744, 2.496, 9.785], [-3.767, 6.043, 9.806], [-7.401, 3.63, 9.829], [-0.001, 0.627, 10.972], [-5.738, 2.447, 10.971], [-1.817, 2.383, 11.226], [-3.864, 4.321, 11.218], [-5.779, 5.816, 11.189], [-1.835, 5.924, 11.174], [-3.815, 0.699, 11.166], [-5.777, 0.692, 12.508], [-3.912, 2.468, 12.529], [-0.072, 6.004, 12.587], [-2.025, 4.213, 12.615], [-5.703, 5.884, 13.84], [-0.047, 4.106, 13.81], [-3.826, 0.537, 13.848], [-1.925, 2.313, 13.856], [-3.917, 4.354, 13.878], [-5.828, 2.559, 13.833], [-2.019, 6.124, 13.866], [-0.147, 0.76, 13.825], [-3.866, 2.427, 15.194], [-5.754, 0.656, 15.194], [-1.978, 4.213, 15.241], [-0.089, 5.997, 15.231], [-5.712, 5.878, 16.553], [-0.039, 4.101, 16.545], [-3.821, 0.533, 16.573], [-1.928, 2.323, 16.564], [-3.917, 4.327, 16.562], [-5.803, 2.549, 16.538], [-2.026, 6.113, 16.571], [-0.136, 0.77, 16.551], [-3.85, 2.422, 17.866], [-5.756, 0.649, 17.871], [-1.986, 4.231, 17.916], [-0.1, 5.999, 17.901], [-5.694, 5.888, 19.253], [-0.045, 4.085, 19.24], [-3.827, 0.561, 19.355], [-1.956, 2.315, 19.283], [-3.913, 4.354, 19.25], [-5.82, 2.564, 19.193], [-2.019, 6.126, 19.331], [-0.168, 0.754, 19.26]]}}, {"contact_face": "(001)", "contact_strains_percent": [-0.5, -6.2], "area_angstrom2": 53.8, "formula": "C192Fe24Si48", "electron_barrier_eV": 4.66, "hole_barrier_eV": 0.64, "interface_energy_J_per_m2": 3.41, "k_mesh": [4, 4, 1], "largest_force_eV_per_angstrom": 0.283, "relaxation_settled": true, "thickest_mixed_layer_angstrom": 0.0, "contact_atoms": 72, "contact_atoms_over_3.6_angstrom_from_the_semiconductors": 40, "structure_from_the_learned_potential": {"lattice_angstrom": [[0.0, 7.121, 0.0], [-7.553, 0.0, 0.0], [-1.889, 1.676, 35.829]], "species": ["Si", "Si", "Si", "Si", "Si", "Si", "Si", "Si", "Fe", "Fe", "Fe", "Fe", "Fe", "Fe", "Fe", "Fe", "Si", "Si", "Si", "Si", "Si", "Si", "Si", "Si", "C", "C", "C", "C", "C", "C", "C", "C", "C", "C", "C", "C", "C", "C", "C", "C", "C", "C", "C", "C", "C", "C", "C", "C", "C", "C", "C", "C", "C", "C", "C", "C", "C", "C", "C", "C", "C", "C", "C", "C", "C", "C", "C", "C", "C", "C", "C", "C", "C", "C", "C", "C", "C", "C", "C", "C", "C", "C", "C", "C", "C", "C", "C", "C", "C", "C", "C", "C", "C", "C", "C", "C", "C", "C", "C", "C", "C", "C", "C", "C", "C", "C", "C", "C", "C", "C", "C", "C", "C", "C", "C", "C", "C", "C", "C", "C", "C", "C", "C", "C", "C", "C", "C", "C", "C", "C", "C", "C", "C", "C", "C", "C", "C", "C", "C", "C", "C", "C", "C", "C", "C", "C", "C", "C", "C", "C", "C", "C", "C", "C", "C", "C", "C", "C", "C", "C", "C", "C", "C", "C", "C", "C", "C", "C", "C", "C", "C", "C", "C", "C", "C", "C", "C", "C", "C", "C", "C", "C", "C", "C", "C", "C", "C", "C", "C", "C", "C", "C", "C", "C", "C", "C", "C", "C", "C", "C", "C", "C", "C", "C", "C", "C", "C", "C", "C", "C", "C", "C", "C", "C", "C", "C", "Si", "Si", "Si", "Si", "Si", "Si", "Si", "Si", "Fe", "Fe", "Fe", "Fe", "Fe", "Fe", "Fe", "Fe", "Si", "Si", "Si", "Si", "Si", "Si", "Si", "Si", "Si", "Si", "Si", "Si", "Si", "Si", "Si", "Si", "Fe", "Fe", "Fe", "Fe", "Fe", "Fe", "Fe", "Fe", "Si", "Si", "Si", "Si", "Si", "Si", "Si", "Si"], "cartesian_positions_angstrom": [[-2.52, 6.718, -14.211], [-2.52, 3.158, -14.211], [-0.592, 4.931, -14.169], [-0.592, 1.37, -14.169], [-4.444, 1.37, -14.175], [-4.444, 4.93, -14.175], [-6.296, 6.705, -14.05], [-6.296, 3.145, -14.05], [-2.52, 1.386, -12.818], [-2.52, 4.947, -12.818], [-0.677, 6.704, -12.808], [-0.677, 3.144, -12.808], [-4.365, 6.704, -12.81], [-4.365, 3.144, -12.81], [-6.296, 4.904, -12.589], [-6.296, 1.344, -12.589], [-2.521, 3.197, -11.411], [-2.521, 6.757, -11.41], [-0.734, 1.39, -11.379], [-4.307, 1.39, -11.383], [-0.733, 4.951, -11.379], [-4.306, 4.95, -11.381], [-6.298, 0.17, -10.612], [-6.296, 3.731, -10.613], [-2.524, 6.227, -9.544], [-2.523, 2.666, -9.548], [-3.85, 1.832, -9.525], [-1.193, 1.831, -9.516], [-1.192, 5.396, -9.518], [-3.85, 5.389, -9.52], [-7.472, 2.665, -9.382], [-5.123, 6.223, -9.376], [-5.124, 2.662, -9.377], [-7.467, 6.222, -9.375], [-6.3, 1.712, -9.299], [-6.295, 5.27, -9.298], [-2.527, 0.016, -8.273], [-2.513, 3.582, -8.281], [-1.237, 4.454, -8.245], [-3.797, 0.897, -8.249], [-1.253, 0.888, -8.244], [-3.793, 4.451, -8.244], [-7.536, 3.554, -8.143], [-5.053, 7.121, -8.143], [-5.048, 3.553, -8.141], [-7.546, -0.003, -8.141], [-6.3, 0.875, -8.079], [-6.291, 4.43, -8.081], [-2.52, 6.234, -6.967], [-2.522, 2.673, -6.977], [-3.779, 1.78, -6.952], [-1.262, 5.344, -6.952], [-3.777, 5.345, -6.956], [-1.266, 1.778, -6.953], [-5.031, 6.228, -6.902], [-5.03, 2.665, -6.898], [-0.012, 2.664, -6.898], [-0.005, 6.224, -6.898], [-6.297, 1.778, -6.87], [-6.293, 5.335, -6.874], [-2.512, 0.002, -5.684], [-2.524, 3.556, -5.687], [-1.263, 0.891, -5.676], [-3.769, 4.456, -5.68], [-3.766, 0.888, -5.678], [-1.274, 4.449, -5.677], [-0.008, -0.0, -5.653], [-5.028, 0.003, -5.654], [-5.023, 3.56, -5.65], [-0.012, 3.56, -5.65], [-6.297, 0.888, -5.635], [-6.294, 4.445, -5.636], [-2.52, 6.229, -4.415], [-2.519, 2.668, -4.414], [-1.266, 1.78, -4.411], [-1.264, 5.342, -4.41], [-3.773, 5.34, -4.408], [-3.773, 1.78, -4.41], [-5.032, 2.669, -4.398], [-0.004, 6.231, -4.4], [-5.028, 6.234, -4.4], [-0.006, 2.668, -4.397], [-6.295, 1.779, -4.392], [-6.292, 5.341, -4.395], [0.0, 0.0, -3.147], [-1.259, 4.451, -3.147], [0.0, 3.561, -3.147], [-1.259, 0.89, -3.147], [-5.036, 0.0, -3.147], [-6.294, 4.451, -3.147], [-5.036, 3.561, -3.147], [-6.294, 0.89, -3.147], [-2.518, 0.0, -3.147], [-3.777, 4.451, -3.147], [-2.518, 3.561, -3.147], [-3.777, 0.89, -3.147], [-6.294, 1.78, -1.888], [0.0, 6.231, -1.888], [-6.294, 5.341, -1.888], [0.0, 2.67, -1.888], [-3.777, 1.78, -1.888], [-5.036, 6.231, -1.888], [-3.777, 5.341, -1.888], [-5.036, 2.67, -1.888], [-1.259, 1.78, -1.888], [-2.518, 6.231, -1.888], [-1.259, 5.341, -1.888], [-2.518, 2.67, -1.888], [-5.036, 3.561, -0.629], [-6.294, 0.89, -0.629], [-5.036, 0.0, -0.629], [-6.294, 4.451, -0.629], [-2.518, 3.561, -0.629], [-3.777, 0.89, -0.629], [-2.518, 0.0, -0.629], [-3.777, 4.451, -0.629], [0.0, 3.561, -0.629], [-1.259, 0.89, -0.629], [0.0, 0.0, -0.629], [-1.259, 4.451, -0.629], [-3.777, 5.341, 0.629], [-5.036, 2.67, 0.629], [-3.777, 1.78, 0.629], [-5.036, 6.231, 0.629], [-1.259, 5.341, 0.629], [-2.518, 2.67, 0.629], [-1.259, 1.78, 0.629], [-2.518, 6.231, 0.629], [-6.294, 5.341, 0.629], [-7.553, 2.67, 0.629], [-6.294, 1.78, 0.629], [-7.553, 6.231, 0.629], [-2.518, 0.0, 1.888], [-3.777, 4.451, 1.888], [-2.518, 3.561, 1.888], [-3.777, 0.89, 1.888], [0.0, 0.0, 1.888], [-1.259, 4.451, 1.888], [0.0, 3.561, 1.888], [-1.259, 0.89, 1.888], [-5.036, 0.0, 1.888], [-6.294, 4.451, 1.888], [-5.036, 3.561, 1.888], [-6.294, 0.89, 1.888], [-1.259, 1.78, 3.147], [-2.518, 6.231, 3.147], [-1.259, 5.341, 3.147], [-2.518, 2.67, 3.147], [-6.294, 1.78, 3.147], [-7.553, 6.231, 3.147], [-6.294, 5.341, 3.147], [-7.553, 2.67, 3.147], [-3.777, 1.78, 3.147], [-5.036, 6.231, 3.147], [-3.777, 5.341, 3.147], [-5.036, 2.67, 3.147], [-6.295, 4.455, 4.393], [-6.294, 0.891, 4.389], [-5.028, 0.002, 4.4], [-0.005, 7.123, 4.398], [-0.004, 3.56, 4.401], [-5.032, 3.56, 4.4], [-1.263, 0.891, 4.413], [-3.774, 4.45, 4.41], [-2.52, 3.556, 4.42], [-3.768, 0.891, 4.413], [-1.265, 4.448, 4.41], [-2.514, -0.003, 4.419], [-6.294, 5.343, 5.639], [-6.294, 1.78, 5.634], [-5.026, 6.228, 5.648], [-0.007, 2.671, 5.655], [-0.011, 6.228, 5.647], [-5.027, 2.669, 5.652], [-1.264, 1.78, 5.68], [-3.767, 5.338, 5.678], [-3.771, 1.777, 5.682], [-1.267, 5.336, 5.68], [-2.518, 2.664, 5.689], [-2.516, 6.228, 5.693], [-6.295, 4.449, 6.87], [-6.296, 0.89, 6.868], [-5.028, 3.565, 6.899], [-0.009, 3.566, 6.901], [-5.03, 0.001, 6.895], [-0.007, 7.119, 6.898], [-3.776, 0.883, 6.952], [-1.26, 0.884, 6.952], [-1.265, 4.444, 6.954], [-3.772, 4.447, 6.955], [-2.518, -0.006, 6.975], [-2.518, 3.548, 6.972], [-6.296, 5.354, 8.078], [-6.294, 1.796, 8.077], [-7.541, 2.669, 8.136], [-5.045, 2.668, 8.135], [-5.055, 6.235, 8.138], [-7.538, 6.234, 8.144], [-3.791, 1.769, 8.245], [-1.238, 5.336, 8.246], [-3.8, 5.34, 8.247], [-1.244, 1.774, 8.244], [-2.518, 6.208, 8.278], [-2.519, 2.648, 8.282], [-6.298, 4.518, 9.297], [-6.293, 0.959, 9.296], [-7.466, 3.558, 9.374], [-5.12, 0.004, 9.375], [-5.125, 3.563, 9.369], [-7.464, 0.003, 9.379], [-1.189, 4.388, 9.518], [-3.844, 0.83, 9.518], [-3.849, 4.391, 9.516], [-1.188, 0.83, 9.518], [-2.52, 3.556, 9.553], [-2.517, 7.115, 9.552], [-6.291, 6.058, 10.615], [-6.291, 2.498, 10.615], [-4.301, 1.269, 11.378], [-0.727, 4.83, 11.379], [-4.301, 4.829, 11.377], [-0.728, 1.27, 11.379], [-2.514, 3.023, 11.411], [-2.514, 6.584, 11.41], [-6.293, 4.874, 12.592], [-6.293, 1.314, 12.592], [-4.362, 3.076, 12.801], [-4.362, 6.637, 12.801], [-0.671, 3.078, 12.807], [-0.671, 6.639, 12.807], [-2.516, 4.833, 12.819], [-2.516, 1.272, 12.82], [-6.292, 3.074, 14.05], [-6.292, 6.635, 14.05], [-4.442, 1.29, 14.166], [-4.442, 4.851, 14.166], [-0.588, 1.291, 14.173], [-0.588, 4.852, 14.173], [-2.516, 3.062, 14.207], [-2.516, 6.622, 14.207], [-4.41, 4.842, 16.499], [-2.513, 3.061, 16.526], [-0.625, 4.841, 16.511], [-6.297, 3.061, 16.453], [-4.41, 1.281, 16.499], [-2.513, 6.622, 16.526], [-0.625, 1.281, 16.511], [-6.297, 6.622, 16.453], [-4.41, 3.062, 17.894], [-2.513, 1.282, 17.939], [-0.626, 3.062, 17.929], [-6.298, 1.282, 17.904], [-4.41, 6.623, 17.894], [-2.513, 4.843, 17.939], [-0.626, 6.623, 17.929], [-6.298, 4.843, 17.904], [-4.41, 4.844, 19.305], [-2.512, 3.064, 19.333], [-0.625, 4.844, 19.379], [-6.298, 3.064, 19.322], [-4.41, 1.284, 19.305], [-2.512, 6.624, 19.333], [-0.625, 1.284, 19.379], [-6.298, 6.625, 19.322]]}, "structure_relaxed_in_r2scan": {"lattice_angstrom": [[0.0, 7.121, 0.0], [-7.553, 0.0, 0.0], [-1.878, 1.665, 35.842]], "species": ["Si", "Si", "Si", "Si", "Si", "Si", "Si", "Si", "Fe", "Fe", "Fe", "Fe", "Fe", "Fe", "Fe", "Fe", "Si", "Si", "Si", "Si", "Si", "Si", "Si", "Si", "C", "C", "C", "C", "C", "C", "C", "C", "C", "C", "C", "C", "C", "C", "C", "C", "C", "C", "C", "C", "C", "C", "C", "C", "C", "C", "C", "C", "C", "C", "C", "C", "C", "C", "C", "C", "C", "C", "C", "C", "C", "C", "C", "C", "C", "C", "C", "C", "C", "C", "C", "C", "C", "C", "C", "C", "C", "C", "C", "C", "C", "C", "C", "C", "C", "C", "C", "C", "C", "C", "C", "C", "C", "C", "C", "C", "C", "C", "C", "C", "C", "C", "C", "C", "C", "C", "C", "C", "C", "C", "C", "C", "C", "C", "C", "C", "C", "C", "C", "C", "C", "C", "C", "C", "C", "C", "C", "C", "C", "C", "C", "C", "C", "C", "C", "C", "C", "C", "C", "C", "C", "C", "C", "C", "C", "C", "C", "C", "C", "C", "C", "C", "C", "C", "C", "C", "C", "C", "C", "C", "C", "C", "C", "C", "C", "C", "C", "C", "C", "C", "C", "C", "C", "C", "C", "C", "C", "C", "C", "C", "C", "C", "C", "C", "C", "C", "C", "C", "C", "C", "C", "C", "C", "C", "C", "C", "C", "C", "C", "C", "C", "C", "C", "C", "C", "C", "C", "C", "C", "C", "C", "C", "Si", "Si", "Si", "Si", "Si", "Si", "Si", "Si", "Fe", "Fe", "Fe", "Fe", "Fe", "Fe", "Fe", "Fe", "Si", "Si", "Si", "Si", "Si", "Si", "Si", "Si", "Si", "Si", "Si", "Si", "Si", "Si", "Si", "Si", "Fe", "Fe", "Fe", "Fe", "Fe", "Fe", "Fe", "Fe", "Si", "Si", "Si", "Si", "Si", "Si", "Si", "Si"], "cartesian_positions_angstrom": [[-2.521, 6.729, -14.204], [-2.521, 3.168, -14.204], [-0.599, 4.94, -14.163], [-0.599, 1.38, -14.163], [-4.441, 1.379, -14.169], [-4.441, 4.94, -14.169], [-6.298, 6.73, -14.054], [-6.298, 3.169, -14.054], [-2.521, 1.393, -12.827], [-2.521, 4.954, -12.827], [-0.669, 6.72, -12.809], [-0.669, 3.159, -12.809], [-4.373, 6.72, -12.811], [-4.373, 3.159, -12.811], [-6.296, 4.919, -12.573], [-6.296, 1.358, -12.572], [-2.52, 3.209, -11.404], [-2.52, 6.77, -11.404], [-0.74, 1.403, -11.37], [-4.3, 1.403, -11.371], [-0.74, 4.964, -11.37], [-4.3, 4.964, -11.371], [-6.295, 0.132, -10.618], [-6.295, 3.693, -10.619], [-2.517, 6.234, -9.544], [-2.518, 2.665, -9.547], [-3.841, 1.827, -9.514], [-1.192, 1.832, -9.511], [-1.196, 5.393, -9.513], [-3.838, 5.392, -9.514], [-7.468, 2.662, -9.38], [-5.119, 6.218, -9.376], [-5.116, 2.662, -9.38], [-7.471, 6.223, -9.382], [-6.292, 1.712, -9.306], [-6.297, 5.272, -9.306], [-2.517, 0.018, -8.274], [-2.521, 3.576, -8.28], [-1.242, 4.447, -8.25], [-3.793, 0.888, -8.248], [-1.237, 0.884, -8.249], [-3.797, 4.449, -8.25], [-7.542, 3.554, -8.148], [-5.043, 7.114, -8.145], [-5.05, 3.558, -8.149], [-7.536, -0.006, -8.149], [-6.289, 0.865, -8.089], [-6.297, 4.427, -8.088], [-2.519, 6.235, -6.973], [-2.514, 2.672, -6.976], [-3.772, 1.779, -6.954], [-1.266, 5.337, -6.954], [-3.775, 5.34, -6.957], [-1.258, 1.777, -6.955], [-5.032, 6.227, -6.901], [-5.028, 2.669, -6.908], [-0.003, 2.668, -6.903], [-0.01, 6.227, -6.907], [-6.292, 1.779, -6.878], [-6.298, 5.341, -6.877], [-2.521, -0.001, -5.691], [-2.518, 3.561, -5.694], [-1.266, 0.887, -5.678], [-3.772, 4.452, -5.68], [-3.772, 0.891, -5.678], [-1.262, 4.449, -5.678], [-0.004, -0.0, -5.657], [-5.03, 0.003, -5.656], [-5.028, 3.559, -5.655], [-0.005, 3.56, -5.653], [-6.295, 0.891, -5.641], [-6.293, 4.448, -5.642], [-2.518, 6.231, -4.417], [-2.519, 2.672, -4.418], [-1.262, 1.78, -4.412], [-1.265, 5.338, -4.41], [-3.774, 5.342, -4.413], [-3.771, 1.778, -4.411], [-5.03, 2.667, -4.403], [-0.009, 6.23, -4.404], [-5.031, 6.232, -4.404], [-0.003, 2.67, -4.403], [-6.295, 1.781, -4.395], [-6.296, 5.344, -4.398], [0.0, 0.0, -3.147], [-1.259, 4.451, -3.147], [0.0, 3.561, -3.147], [-1.259, 0.89, -3.147], [-5.036, 0.0, -3.147], [-6.294, 4.451, -3.147], [-5.036, 3.561, -3.147], [-6.294, 0.89, -3.147], [-2.518, 0.0, -3.147], [-3.777, 4.451, -3.147], [-2.518, 3.561, -3.147], [-3.777, 0.89, -3.147], [-6.294, 1.78, -1.888], [0.0, 6.231, -1.888], [-6.294, 5.341, -1.888], [0.0, 2.67, -1.888], [-3.777, 1.78, -1.888], [-5.036, 6.231, -1.888], [-3.777, 5.341, -1.888], [-5.036, 2.67, -1.888], [-1.259, 1.78, -1.888], [-2.518, 6.231, -1.888], [-1.259, 5.341, -1.888], [-2.518, 2.67, -1.888], [-5.036, 3.561, -0.629], [-6.294, 0.89, -0.629], [-5.036, 0.0, -0.629], [-6.294, 4.451, -0.629], [-2.518, 3.561, -0.629], [-3.777, 0.89, -0.629], [-2.518, 0.0, -0.629], [-3.777, 4.451, -0.629], [0.0, 3.561, -0.629], [-1.259, 0.89, -0.629], [0.0, 0.0, -0.629], [-1.259, 4.451, -0.629], [-3.777, 5.341, 0.629], [-5.036, 2.67, 0.629], [-3.777, 1.78, 0.629], [-5.036, 6.231, 0.629], [-1.259, 5.341, 0.629], [-2.518, 2.67, 0.629], [-1.259, 1.78, 0.629], [-2.518, 6.231, 0.629], [-6.294, 5.341, 0.629], [-7.553, 2.67, 0.629], [-6.294, 1.78, 0.629], [-7.553, 6.231, 0.629], [-2.518, 0.0, 1.888], [-3.777, 4.451, 1.888], [-2.518, 3.561, 1.888], [-3.777, 0.89, 1.888], [0.0, 0.0, 1.888], [-1.259, 4.451, 1.888], [0.0, 3.561, 1.888], [-1.259, 0.89, 1.888], [-5.036, 0.0, 1.888], [-6.294, 4.451, 1.888], [-5.036, 3.561, 1.888], [-6.294, 0.89, 1.888], [-1.259, 1.78, 3.147], [-2.518, 6.231, 3.147], [-1.259, 5.341, 3.147], [-2.518, 2.67, 3.147], [-6.294, 1.78, 3.147], [-7.553, 6.231, 3.147], [-6.294, 5.341, 3.147], [-7.553, 2.67, 3.147], [-3.777, 1.78, 3.147], [-5.036, 6.231, 3.147], [-3.777, 5.341, 3.147], [-5.036, 2.67, 3.147], [-6.29, 4.444, 4.397], [-6.294, 0.886, 4.396], [-5.029, 0.0, 4.403], [-0.006, 7.122, 4.403], [-0.005, 3.561, 4.403], [-5.023, 3.561, 4.402], [-1.264, 0.889, 4.408], [-3.767, 4.452, 4.41], [-2.514, 3.563, 4.416], [-3.771, 0.889, 4.408], [-1.261, 4.453, 4.411], [-2.518, 0.001, 4.415], [-6.293, 5.342, 5.639], [-6.291, 1.781, 5.639], [-5.024, 6.227, 5.654], [-0.007, 2.665, 5.654], [-0.004, 6.231, 5.655], [-5.023, 2.666, 5.651], [-1.265, 1.775, 5.676], [-3.766, 5.338, 5.677], [-3.767, 1.776, 5.675], [-1.263, 5.34, 5.678], [-2.516, 2.667, 5.684], [-2.516, 6.23, 5.684], [-6.292, 4.448, 6.873], [-6.289, 0.889, 6.875], [-5.026, 3.563, 6.898], [-0.004, 3.562, 6.9], [-5.026, 0.001, 6.902], [-0.001, 7.124, 6.904], [-3.77, 0.888, 6.952], [-1.259, 0.886, 6.952], [-1.26, 4.449, 6.951], [-3.768, 4.45, 6.951], [-2.515, -0.01, 6.972], [-2.515, 3.551, 6.969], [-6.289, 5.36, 8.081], [-6.291, 1.804, 8.083], [-7.539, 2.671, 8.141], [-5.044, 2.674, 8.14], [-5.041, 6.229, 8.141], [-7.536, 6.228, 8.142], [-3.791, 1.78, 8.245], [-1.24, 5.339, 8.245], [-3.788, 5.335, 8.247], [-1.239, 1.777, 8.245], [-2.514, 6.209, 8.277], [-2.514, 2.648, 8.273], [-6.289, 4.507, 9.292], [-6.292, 0.947, 9.292], [-7.469, 3.564, 9.373], [-5.113, 0.004, 9.372], [-5.109, 3.564, 9.375], [-7.47, 0.001, 9.374], [-1.19, 4.399, 9.508], [-3.841, 0.841, 9.51], [-3.837, 4.401, 9.514], [-1.189, 0.838, 9.51], [-2.514, 3.566, 9.534], [-2.516, 7.131, 9.535], [-6.289, 6.09, 10.612], [-6.29, 2.531, 10.612], [-4.295, 1.261, 11.365], [-0.733, 4.822, 11.364], [-4.295, 4.822, 11.366], [-0.733, 1.261, 11.365], [-2.515, 3.016, 11.395], [-2.515, 6.577, 11.395], [-6.292, 4.865, 12.568], [-6.292, 1.304, 12.568], [-4.366, 3.065, 12.801], [-4.366, 6.626, 12.802], [-0.662, 3.065, 12.802], [-0.662, 6.626, 12.803], [-2.513, 4.832, 12.82], [-2.513, 1.271, 12.82], [-6.291, 3.054, 14.048], [-6.291, 6.615, 14.048], [-4.435, 1.284, 14.156], [-4.435, 4.844, 14.156], [-0.594, 1.285, 14.162], [-0.594, 4.845, 14.162], [-2.514, 3.056, 14.197], [-2.514, 6.617, 14.197], [-4.41, 4.84, 16.488], [-2.513, 3.06, 16.515], [-0.623, 4.84, 16.499], [-6.296, 3.059, 16.445], [-4.41, 1.279, 16.488], [-2.513, 6.62, 16.515], [-0.623, 1.28, 16.499], [-6.296, 6.619, 16.445], [-4.409, 3.06, 17.89], [-2.513, 1.279, 17.949], [-0.625, 3.06, 17.914], [-6.297, 1.279, 17.925], [-4.409, 6.62, 17.89], [-2.513, 4.84, 17.949], [-0.625, 6.621, 17.914], [-6.297, 4.84, 17.925], [-4.409, 4.84, 19.325], [-2.511, 3.06, 19.352], [-0.625, 4.841, 19.394], [-6.298, 3.059, 19.34], [-4.409, 1.28, 19.325], [-2.511, 6.62, 19.352], [-0.625, 1.281, 19.394], [-6.298, 6.62, 19.34]]}}], "notes_on_the_results": {"notes": ["the search could add or remove atoms at the chemical potentials given, as if from a reservoir, and the interface energy includes what that gained; had the two crystals been their only source, with pure elements left over, the same cells would give 4.85 J/m², or less if those elements reacted in turn"]}, "run_times": ["structure search with the learned potential PET-MAD, 5 runs (180 to 264 atoms): 1,225 to 2,007 s each on 16 vCPUs (AMD EPYC).", "r²SCAN relaxation in our DFT code, 4 runs (180 to 264 atoms): 94 to 730 s each on 16 vCPUs (AMD EPYC).", "r²SCAN single point in our DFT code (180 atoms): 875 s on 16 vCPUs (Intel Xeon).", "r²SCAN single point in our DFT code, 3 runs (211 to 264 atoms): 164 to 300 s each on 16 vCPUs (AMD EPYC, Intel Xeon)."]}